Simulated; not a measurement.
{"formula": "Ti2SnC", "space_group": "P6_3/mmc", "property": "the elastic constants, and the bulk, shear and Young's moduli", "method": {"name": "small strains, starting from the crystal as relaxed in r²SCAN+D4", "program": "our DFT code", "run_in": "r²SCAN+D4", "as_run": ["Our DFT code strained the relaxed crystal, in r²SCAN+D4."], "in_general": "The cell is strained slightly along each independent direction, its atoms are relaxed, and the elastic constants are read from the stresses, in the ground state's own method and magnetic order. The moduli are Hill's means for a dense polycrystal at 0 K. They say how a perfect crystal gives at first, and nothing of when it yields or breaks. Our DFT code, VASP or ABINIT gives the forces and stresses, and our own scripts fit the constants to them. Outside our DFT code they also relax the atoms, and they correct VASP's stress for its cutoff."}, "notes": ["Our DFT code strained the relaxed crystal, in r²SCAN+D4."], "values": {"bulk_modulus_in_GPa": 149, "shear_modulus_in_GPa": 103, "Young's_modulus_in_GPa": 251}, "structure": {"cell": {"a": 3.155, "c": 13.7}, "sites": [["Ti", "4f", "1/3", "2/3", 0.5811], ["Sn", "2c", "1/3", "2/3", 0.25], ["C", "2a", 0, 0, 0]], "relaxed_in": "r²SCAN+D4", "starting_structure": "a calculated one from the Materials Project"}, "notes_on_the_results": {"notes": ["Elastic constants in GPa (atoms relaxed under strains of about 2%, x along a and y in the plane of a and b): C₁₁ = 286, C₁₂ = 87.9, C₁₃ = 77.9, C₃₃ = 286, C₄₄ = 105.", "A polycrystal, by Hill's mean: bulk modulus 149 GPa, shear modulus 103 GPa, Young's modulus 251 GPa, Poisson's ratio 0.22.", "A scan of these strained cells with the program dftd4 found no sharp step in D4."]}, "run_times": {"this_calculation": ["Our DFT code, r²SCAN+D4 relaxation in a fixed cell for the elastic constants, 5 runs (8 atoms, 2,205 k-points): from 12 s (3 steps) to 1.8 min (5 steps) on 16 vCPUs, summing to 3.6 min.", "dftd4, D4 dispersion coefficients under strain (8 atoms): 1 s on 4 vCPUs (Intel Xeon).", "Together these used 58 vCPU-minutes."]}}